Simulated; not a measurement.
{"fragment": "Al(CH3)3", "formula": "AlC3H9", "covered_by": "C*, 12 in the cell, or 8.6 a nm²", "face": "Al₃Ta(110)", "about": "Part of a network of reactions for the thermal atomic layer deposition of Al3Ta on itself. The slab was cut from the crystal at rev-vdW-DF2's lattice (a = 3.846, c = 8.550 Å), and is 8.1 Å thick, with its lowest 57% of atoms held and Al outermost. In rev-vdW-DF2 it had the lowest surface energy of 23 endings of 9 low-index faces that aren't polar, each in its smallest cell, at chemical potentials midway between those of the film's equilibria with its two neighbouring solids. In rev-vdW-DF2's tests of this slab with Cl, CO and an adatom, a finer k-mesh than the energies' moved an energy of adsorption by up to 0.01 eV (0.7%), a wider cell (where the site was the same) by 0.01 eV (0.6%), and more held layers by 0.04 eV (2.3%), where the percentages are of those energies' mean size.", "method": "Plane-wave PAW DFT in our DFT code. rev-vdW-DF2 made the structures and vibrations, from starts that learned potentials proposed, and r²SCAN+rVV10, optB88-vdW and RPBE are single points on those structures. optB88-vdW is close kin to rev-vdW-DF2, so their agreement shows little. RPBE has no dispersion, so it binds large fragments too weakly, to the slab and to each other. A star marks what is adsorbed. Energies are electronic, with no zero-point energy unless they say so. PET-MAD ran with D3 dispersion. The slab is Al66Ta18, with its lowest 48 atoms held, in a cell of 1.40 nm² by 25 Å, with a dipole correction. Its k-mesh is 2×2 shifted for structures and 3×3 for energies, which are extrapolated from a Gaussian smearing of 0.2 eV. Each energy had a search for lower electronic states. rev-vdW-DF2's also tested for a magnet, and the other methods have spin only where it found one. In a bond or a structure the slab's atoms are marked (s) and the layer's (l), and z is from the slab's highest atom under the layer alone. Atoms count as bonded within 1.22 times the sum of their covalent radii plus 0.1 Å, and hollows of different stacking aren't told apart. Wavenumbers are with the slab held still, so by the reduced mass the stretch of a bond to one of its atoms is too low, by up to about half where that atom is much the lighter. The layer is held still too, so the stretch of a heavy atom's bond to one of its light atoms can be several times too low. The layer's copies are spectators, and whatever the equation names is added to them. Every structure has that same count, which stay whole on the slab but are arranged anew, and its energy is taken against the layer alone, as its own search arranged it, which needn't be the lowest way. What is added can squeeze the spectators into the rest of a small cell, which can cost more than on a wide face at this coverage. Only a metal atom that is added, bare or in a complex, may bond to spectators, and not if one of its ligands is their like. Any other bond to one counts as another species, and so as another step. Whether such a layer would form, or last at a process's temperature, isn't tested here.", "the_layer_alone_in_rev-vdW-DF2": {"copies_by_their_bonds": {"C to 4 Al and 1 Ta": 6, "C to 3 Al and 1 Ta": 3, "C to 4 Al and 2 Ta": 1, "C to 5 Al and 2 Ta": 1, "C to 5 Al and 1 Ta": 1}, "copies_under_a_slab_atom": 8, "it_rebuilds_the_face": "It moves atoms of the slab by up to about 1.7 Å."}, "known_errors": ["Against 9 binding energies of H, O and small molecules on Ru, Rh and Ir, derived from measurements, the mean absolute error was 0.33 eV (29% of the mean size) in rev-vdW-DF2, 0.49 (43%) in r²SCAN+rVV10, 0.33 (29%) in optB88-vdW and 0.29 (25%) in RPBE. In rev-vdW-DF2, all of them were too strong. RPBE's error is mostly that of NH₃ and two alkanes, which it binds too weakly or not at all. In rev-vdW-DF2, 7 differences between them of over 0.2 eV (0.61 on average) were 25% off, and 100% had the right sign. So rev-vdW-DF2 missed our pass mark (0.2 eV and 25%, with differences under 50% off and 85% right in sign). Trends between faces are barely tested. No measured case had a halogen, a precursor or a large ligand, or was on Mo or a compound.", "In all 26 whole reactions that were checked against tabulated enthalpies (of metal halides, carbonyls and RuO₄), all four methods put the way from the gaseous precursor to the film too far uphill, by a mean 1.6 to 1.9 eV a molecule (47% to 57% of the mean size). Their spread doesn't show this error, and how it's shared among the steps is unknown.", "That check is of clean faces. Among spectators only two values were checked, water's binding among O on Ru and CO's barrier to burning among O on Rh (with 0.44 of a layer, against the measured 0.5), and the mean absolute error was 0.18 eV (20% of the mean size) in rev-vdW-DF2, 0.33 (37%) in r²SCAN+rVV10, 0.18 (21%) in optB88-vdW and 0.27 (30%) in RPBE. These are too few for a pass.", "A lower arrangement may exist. A fragment that is no step's reactant has seldom had such a start.", "Of 161 random states and tops on covered faces, a search twice as long from another seed found one lower by over 0.1 eV for 29 (18%), by 1.12 eV at most, and only a higher one for 25. It found one for 1 of the 2 that had none.", "In 14 random cases with no spin in the narrower cells, VASP's r²SCAN+rVV10 gave the saddles' heights over their two ends within 0.008 eV of this program's on average (1.0% of their mean size), and 0.04 eV at worst."], "search": "The learned potential PET-MAD relaxed 112 starts, and then 64 changes to the lowest. The starts brought the free molecule down onto the layer or into a hole in it, or took its poses from the clean face, so a lower form may lie behind a barrier. Some were set aside, as two spectators came within bonding distance (47 starts); it broke up (22 starts); one of the slab's atoms left its site (2 starts). Another learned potential relaxed the lowest again. DFT relaxed 4 of the proposed structures.", "reaction": "Al(CH3)3(g) → Al(CH3)3*", "its_energy_eV": {"covered": {"r²SCAN+rVV10": -2.24, "optB88-vdW": -2.03, "RPBE": -1.06, "signs": "agree"}}, "entrance": "PET-MAD pressed the molecule through the layer onto the slab and lifted it off in several ways, and DFT relaxed only the highest point of the lowest one or two, with the height of its centre held and springs that keep its bonds from stretching far, which can raise it. A point whose layer then moved by over 0.8 Å is passed over, so the easiest way in may be lower. It lay 3.4 Å from the slab, and at -0.53 eV against the free molecule in rev-vdW-DF2. So no clear barrier over the gas was seen, but the potential may hide one further in.", "in_rev-vdW-DF2": {"bonded": "Al to 2 Al; C to 1 Al; Al to a spectator's C", "bonds_to_the_slab_Å": {"Al1–Al(s)": [2.65, 2.96], "C2–Al(s)": [2.08]}, "own_bonds_Å": {"Al1–C2": 2.26, "Al1–C6": 1.97, "Al1–C10": 1.99}, "bader_charge_e": "not given, as its basins were doubtful", "work_function_eV": {"the_layer_alone": 4.22, "with_it": 4.21}, "to_the_nearest_spectators_Å": ["Al1–C(l) 2.06", "C2–C(l) 3.27", "H4–C(l) 3.28"], "structure_Å": "Al1 0.00 0.00 1.49; C2 -1.39 1.78 1.49; H3 -0.73 2.00 2.34; H4 -1.60 2.81 1.11; H5 -2.33 1.38 1.88; C6 -0.91 -1.13 2.82; H7 -1.94 -1.38 2.53; H8 -0.96 -0.61 3.80; H9 -0.39 -2.08 3.01; C10 1.74 0.84 1.97; H11 1.83 0.90 3.07; H12 2.61 0.26 1.61; H13 1.87 1.88 1.60; Al(s) -1.13 1.30 -0.52; Al(s) 0.78 -2.36 -0.12; C(l) -0.16 -0.58 -0.48; C(l) -2.89 0.59 -1.17; C(l) -2.16 5.45 -0.75"}, "notes": ["So that value says nothing of the layer's effect, and isn't given."], "doubts": ["Some of these results are doubtful; see the notes after them."], "notes_on_the_results": {"doubts": ["Al(CH3)3*, with the layer, moves an atom of the slab by about 2.13 Å, so it doesn't simply lie on the face as that was cut.", "In rev-vdW-DF2 2 of 4 starts of Al(CH3)3* didn't stay as they were. The lowest of those became Al(CH3)* + 2 CH3*, 0.90 eV below the given state, which may be short-lived.", "On PET-MAD 44 of 112 starts of Al(CH3)3* broke up, so it may split where it reaches the slab, as most of those starts put it in a ready hole in the layer. Its state is only the lowest that stayed whole."]}, "run_times": ["a search for a fragment's layers with the learned potential PET-MAD (102 atoms): 2,537 s on 16 vCPUs (AMD EPYC).", "anneals by molecular dynamics, and relaxations with a learned potential, and not DFT (96 atoms): 113 s on one shared H100.", "relaxations with a learned potential, and not DFT, 2 runs (96 to 109 atoms): 2 to 3 s each on one shared H100.", "rev-vdW-DF2 relaxation of a slab in our DFT code, 9 runs (96 to 109 atoms): 108 to 270 s each on 16 vCPUs (AMD EPYC, Intel Xeon).", "rev-vdW-DF2 single point on a slab in our DFT code, with a search for lower electronic states, 9 runs (96 to 109 atoms): 50 to 552 s each on 16 vCPUs (AMD EPYC, Intel Xeon).", "a search for a fragment's poses with the learned potential PET-MAD (97 atoms): 1,366 s on 16 vCPUs (Intel Xeon).", "a search for a fragment's poses among spectators with the learned potential PET-MAD (109 atoms): 1,264 s on 16 vCPUs (AMD EPYC).", "r²SCAN+rVV10 single point on a slab in our DFT code, with a search for lower electronic states, 5 runs (96 to 109 atoms): 124 to 356 s each on 16 vCPUs (AMD EPYC, Intel Xeon).", "optB88-vdW single point on a slab in our DFT code, with a search for lower electronic states, 5 runs (96 to 109 atoms): 51 to 188 s each on 16 vCPUs (AMD EPYC, Intel Xeon).", "RPBE single point on a slab in our DFT code, with a search for lower electronic states, 5 runs (96 to 109 atoms): 60 to 140 s each on 16 vCPUs (AMD EPYC, Intel Xeon).", "rev-vdW-DF2 force constants of an adsorbate by finite differences in our DFT code, 3 runs (109 atoms): 378 to 607 s each on 16 vCPUs (AMD EPYC).", "rev-vdW-DF2 relaxation with a molecule's height held in our DFT code, with the learned potential PET-MAD choosing the steps, 2 runs (109 atoms): 141 to 182 s each on 16 vCPUs (AMD EPYC)."]}